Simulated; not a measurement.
{"formula": "Zr3Mn7Fe2", "space_group": "R-3m", "property": "relaxed structure and formation energy", "method": {"name": "r²SCAN", "program": "dft", "known_error": "On magnetic metals in our tests, it missed measured formation enthalpies by 0.08 eV per atom and volumes by 2% on average. Its competing phases and elements may have used any of our builds. Put on one zero, their energies agreed within 0.13 meV per atom in nine of ten, but about one magnetic run in fifty ended in another state."}, "notes": ["A learned potential took the relaxation's first steps, and DFT finished it. No distortion of lower symmetry was looked for, except any that an order of spins or orbitals brings, so the crystal may be unstable against one.", "The hull is built from a list of measured and predicted phases of these elements, in the same method. Most of those were relaxed by a learned potential and then loosely by DFT, which in a few left the potential's cell as it was.", "In our tests the cohesive energies of 22 transition metals missed by 0.4 eV per atom on average, and a compound carries its elements' errors in proportion.", "The states at the Fermi level are averaged over about 0.1 eV.", "A label such as Zr1 counts that element's sites, in the structure's order.", "The formation energy is relative to ω-Zr (lower in r²SCAN than its usual form), antiferromagnetic δ-Mn (lower in r²SCAN than its usual form) and ferromagnetic bcc Fe.", "Our list of phases has no other structure of this formula, so none was compared.", "r²SCAN puts the magnetic metals Cr, Fe and Co too low in energy beside many of their compounds, so one that has been made can seem unstable, most of all where that element is among its competing phases. In our tests, the formation energies of CoSb, Co₂P, Zr₂Co, HfCo₂, FeGe, FeSi and Cr₃Si lay about 0.1 to 0.2 eV per atom above measured ones, but those of Pt's alloys with Cr or Fe (CrPt₃, FePt, FePt₃ and Fe₃Pt) lay about as far below.", "A non-collinear magnetic order, of which none was calculated, may be lower.", "r²SCAN can give a metal moments that are too large, or that the real one lacks, and can choose the wrong order.", "r²SCAN's large moments on Mn made several metals' volumes over 5% too large in our tests."], "caution": "Some of these results are doubtful; see the notes after them.", "structure": {"cell": {"a": 5.072, "c": 24.721}, "sites": [["Zr", "3a", 0, 0, 0], ["Zr", "6c", 0, 0, 0.1431], ["Mn", "3b", 0, 0, 0.5], ["Mn", "18h", 0.1652, 0.8348, 0.2534], ["Fe", "6c", 0, 0, 0.3338]], "relaxed_in": "r²SCAN", "before_relaxation": {"source": "a calculated one from the Alexandria database", "space_group": "R-3m", "cell": {"a": 4.83, "c": 24.495}, "sites": [["Zr", "3a", 0, 0, 0], ["Zr", "6c", 0, 0, 0.1408], ["Mn", "3b", 0, 0, 0.5], ["Mn", "18h", 0.1646, 0.8354, 0.2513], ["Fe", "6c", 0, 0, 0.3338]]}}, "values": {"formation_energy_eV_per_atom": -0.025, "energy_above_hull_meV_per_atom": 115, "cohesive_energy_eV_per_atom": 4.11, "band_gap_eV": 0.0, "states_at_fermi_level_per_eV_per_atom": 0.8, "unenhanced_sommerfeld_coefficient_mJ_per_K2_per_mol_of_atoms": 1.9, "density_g_per_cm3": 6.96, "volume_Å3_per_atom": 15.3, "magnetic_order": "ferrimagnetic", "kind_of_order_is_decided_in_this_method": true, "net_moment_μB_per_formula_unit": 9.63, "dimensions_of_bonding": 3, "is_polar": false, "nearest_neighbours_Å": {"Mn–Fe": 2.46, "Mn–Mn": 2.51, "Zr–Fe": 2.93, "Zr–Mn": 2.98}, "neighbours": {"Zr1": "6 Fe at 2.93 Å, 12 Mn at 3.21 Å and 2 Zr at 3.54 Å", "Zr2": "12 Mn (6 at 2.98, 3 at 2.99 and 3 at 3.09 Å) and 4 Zr (3 at 3.15 and 1 at 3.54 Å)", "Mn1": "6 Mn at 2.60 Å and 6 Zr at 2.99 Å [icosahedron]", "Mn2": "2 Fe at 2.46 Å, 5 Mn (2 at 2.51, 2 at 2.56 and 1 at 2.60 Å) and 5 Zr (2 at 2.98, 1 at 3.09 and 2 at 3.21 Å) [icosahedron]", "Fe": "6 Mn at 2.46 Å, 3 Zr at 2.93 Å and 3 Fe at 2.93 Å"}, "lowest_mixture_of_other_formulas": [{"formula": "ZrMn2", "space_group": "P6_3/mmc", "share_of_atoms": 0.562, "formation_energy_eV_per_atom": -0.171, "structure_is_from": "the Materials Project"}, {"formula": "Zr3MnFe8", "space_group": "R3m", "share_of_atoms": 0.25, "formation_energy_eV_per_atom": -0.174, "structure_is_from": "Alexandria"}, {"formula": "Mn", "share_of_atoms": 0.188}], "energy_above_that_mixture_meV_per_atom": 115}, "notes_on_the_results": {"notes": ["In its magnetic order, a distortion strains the crystal by up to 2.9% and shifts atoms by up to 0.07 Å, which is averaged out in the structure that is given."]}, "run_times": {"relaxation_and_ground_state": ["The learned potential PET-OMat, first guess at the structure, which DFT may not use (12 atoms): 10 s on 4 vCPUs (AMD EPYC).", "r²SCAN single point, 3 runs (12 atoms, spin-polarised): from 36 s (64 k-points) to 50 s (256 k-points, light settings) on 4 vCPUs (AMD EPYC), summing to 2.3 min.", "r²SCAN relaxation, 7 runs (spin-polarised): from 18 s (12 atoms, 196 k-points, 4 steps) to 69 s (24 atoms, 108 k-points, 7 steps) on 16 vCPUs (AMD EPYC), summing to 5.2 min.", "r²SCAN single point, 14 runs (12 atoms, 256 k-points, spin-polarised, light settings): 17 to 82 s each on 4 vCPUs (AMD EPYC), summing to 7.4 min.", "r²SCAN single point, 50 runs (spin-polarised): from 11 s (12 atoms, 500 k-points) to 1.8 min (12 atoms, 256 k-points, light settings) on 16 vCPUs (AMD EPYC), summing to 22 min.", "r²SCAN single point with band energies (12 atoms, 500 k-points, bands at 356 k-points, spin-polarised): 59 s on 16 vCPUs (AMD EPYC).", "Together these used 8.3 vCPU-hours."]}}